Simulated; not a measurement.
{"series": "F on O's site in different crystals, at a charge of −1, as a scatterer of heat", "what_changes": "the host, in order of its own conductivity", "about": "These values are gathered from the members' own records, and the series may have further members that aren't given here. A pair of members is compared in the methods that have both. The methods disagree on it if two put it in opposite orders, each by more than any stated margin, and it's otherwise too close to tell if one is within that margin. Signs are counted likewise. A percentage is null where the mean size is within the margin. Agreement between methods doesn't show that they're right.", "quantities": [{"quantity": "the thermal resistivity that 1e20 defects per cm³ add at 300 K, in m K/kW", "methods_and_checks": ["Each value is from VASP's force constants in that method, our T-matrix for one defect, and phono3py's Boltzmann equation, with our own sum over the three lowest branches. HSE06 and PBEsol take part of their force constants from r²SCAN, so the three aren't independent. Scattering by free carriers is left out, and for dopants that give them the measured added resistivity is typically four times r²SCAN's. For other impurities r²SCAN's is typically off by a factor of 1.6, either way. Both missed our pass mark of 1.5. Defects nearly always lower the conductivity, so the tally of signs says little here."], "members": [{"member": "monoclinic HfO2", "note": "It's at 4e (0.4295, 0.1655, 0.6568).", "r²SCAN": 12.6, "HSE06": 9.99, "PBEsol": 13.4}, {"member": "Al2O3", "note": "In r²SCAN the guest has moved 1.1 Å off the site of the O that it replaces, so it isn't a plain substitution, and is more like an interstitial beside a vacancy.", "r²SCAN": 13.1, "HSE06": 13.6, "PBEsol": 13.8}], "agreement": {"all methods": {"on_each_member's_sign": {"agree": 2, "disagree": 0}, "on_each_pair's_order": {"agree": 1, "disagree": 0}}, "HSE06 against r²SCAN": {"on_each_member's_sign": {"agree": 2, "disagree": 0}, "on_each_pair's_order": {"agree": 1, "disagree": 0}, "mean_difference": -1.05, "mean_absolute_difference_as_percent_of_the_mean_size": 12.1, "mean_absolute_difference_in_changes_between_members_as_percent_of_their_mean_size": 622.0}, "PBEsol against r²SCAN": {"on_each_member's_sign": {"agree": 2, "disagree": 0}, "on_each_pair's_order": {"agree": 1, "disagree": 0}, "mean_difference": 0.75, "mean_absolute_difference_as_percent_of_the_mean_size": 5.8, "mean_absolute_difference_in_changes_between_members_as_percent_of_their_mean_size": 20.0}}}, {"quantity": "the fall in the conductivity, as a mean over directions, at 300 K with 1e20 defects per cm³, in per cent", "methods_and_checks": ["Each value is from VASP's force constants in that method, our T-matrix for one defect, and phono3py's Boltzmann equation, with our own sum over the three lowest branches. HSE06 and PBEsol take part of their force constants from r²SCAN, so the three aren't independent. Scattering by free carriers is left out, and for dopants that give them the measured added resistivity is typically four times r²SCAN's. For other impurities r²SCAN's is typically off by a factor of 1.6, either way. Both missed our pass mark of 1.5. Defects nearly always lower the conductivity, so the tally of signs says little here."], "members": [{"member": "monoclinic HfO2", "note": "It's at 4e (0.4295, 0.1655, 0.6568).", "r²SCAN": 14.2, "HSE06": 11.5, "PBEsol": 15.1}, {"member": "Al2O3", "note": "In r²SCAN the guest has moved 1.1 Å off the site of the O that it replaces, so it isn't a plain substitution, and is more like an interstitial beside a vacancy.", "r²SCAN": 33.7, "HSE06": 33.2, "PBEsol": 33.1}], "agreement": {"margin": 1.0, "all methods": {"on_each_member's_sign": {"agree": 2, "disagree": 0}, "on_each_pair's_order": {"agree": 1, "disagree": 0}}, "HSE06 against r²SCAN": {"on_each_member's_sign": {"agree": 2, "disagree": 0}, "on_each_pair's_order": {"agree": 1, "disagree": 0}, "mean_difference": -1.6, "mean_absolute_difference_as_percent_of_the_mean_size": 6.7, "mean_absolute_difference_in_changes_between_members_as_percent_of_their_mean_size": 11.3}, "PBEsol against r²SCAN": {"on_each_member's_sign": {"agree": 2, "disagree": 0}, "on_each_pair's_order": {"agree": 1, "disagree": 0}, "mean_difference": 0.15, "mean_absolute_difference_as_percent_of_the_mean_size": 3.1, "mean_absolute_difference_in_changes_between_members_as_percent_of_their_mean_size": 7.7}}}, {"quantity": "the guest's mean stiffness against being moved alone, as a change in per cent from that of the atom that it replaces", "methods_and_checks": ["Each value is from VASP's force constants in that method, our T-matrix for one defect, and phono3py's Boltzmann equation, with our own sum over the three lowest branches. HSE06 and PBEsol take part of their force constants from r²SCAN, so the three aren't independent. Scattering by free carriers is left out, and for dopants that give them the measured added resistivity is typically four times r²SCAN's. For other impurities r²SCAN's is typically off by a factor of 1.6, either way. Both missed our pass mark of 1.5."], "members": [{"member": "monoclinic HfO2", "note": "It's at 4e (0.4295, 0.1655, 0.6568).", "r²SCAN": -39.0, "HSE06": -41.0, "PBEsol": -42.0}, {"member": "Al2O3", "note": "In r²SCAN the guest has moved 1.1 Å off the site of the O that it replaces, so it isn't a plain substitution, and is more like an interstitial beside a vacancy.", "r²SCAN": -30.0, "HSE06": -31.0, "PBEsol": -34.0}], "agreement": {"margin": 2.0, "all methods": {"on_each_member's_sign": {"agree": 2, "disagree": 0}, "on_each_pair's_order": {"agree": 1, "disagree": 0}}, "HSE06 against r²SCAN": {"on_each_member's_sign": {"agree": 2, "disagree": 0}, "on_each_pair's_order": {"agree": 1, "disagree": 0}, "mean_difference": -1.5, "mean_absolute_difference_as_percent_of_the_mean_size": 4.3, "mean_absolute_difference_in_changes_between_members_as_percent_of_their_mean_size": 11.1}, "PBEsol against r²SCAN": {"on_each_member's_sign": {"agree": 2, "disagree": 0}, "on_each_pair's_order": {"agree": 1, "disagree": 0}, "mean_difference": -3.5, "mean_absolute_difference_as_percent_of_the_mean_size": 10.1, "mean_absolute_difference_in_changes_between_members_as_percent_of_their_mean_size": 11.1}}}]}